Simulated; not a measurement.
{"material": "amorphous Ge₀.₉Al₀.₁O₁.₉₅ on 4H-SiC", "family": "amorphous insulators on GaN and silicon carbide", "design": {"channel": "4H-SiC", "host": "Ge", "guest": "Al", "share": 0.1, "nitrogen": 0}, "what": "one periodic stack of amorphous Ge₀.₉Al₀.₁O₁.₉₅ and 4H-SiC(0001), with two interfaces", "formula": "Al4C120Ge33H24O84Si120", "method": "Quenched from the melt with the learned potential PET-MAD, and partly relaxed in r²SCAN with the channel's inner planes held. The barriers use this stack's line-up, HSE06 edges for the channel, and dielectric-dependent PBE0 edges for the vibrating glass. The channel is two mirrored halves, whose backs are capped with hydrogen and face each other across a gap.", "check_against_measurements": {"summary": "Barriers for holes were compared with 18 photoemission values from three groups, mostly of simple oxides on GaN. A change of insulator within one group's values was 0.63 eV off, against 1.03 eV for predicting no change, but among the metal oxides alone it was hardly better than predicting no change. Barriers for electrons failed the same check (1.6 eV off, no better than no change), and oxynitrides, the interface's own dipole and the other properties are unchecked.", "properties": {"barrier for holes": {"bar": "missed, with an error in a change of 0.63 eV, where 0.5 was allowed and predicting no change gives 1.03", "least_change_taken_as_resolved": "0.65 eV"}}, "failed": {"barrier for electrons": "an error in a change of 1.63 eV, against a bar of 0.50 and 1.60 for predicting no change"}}, "caveats": ["The hybrid's gaps of these glasses can miss those of real films by about 2 eV either way. Silica's is 9.9 eV against a measured 8.9 (Afanas'ev and Stesmans, 2000), and MgO's barriers on GaN are 2.3 eV for holes and 0.1 for electrons, against a measured 1.2 and 2.8 (Supardan and colleagues, 2019)."], "caution": "Some of these results are doubtful; see the notes after them.", "quench_ps": 13.8, "barriers_ev": {"electrons": -0.573, "holes": 4.192}, "r2scan_gap_at_one_k_point_ev": 1.071, "largest_force_left_ev_angstrom": 0.075, "structure_from_learned_potential": {"lattice_angstrom": [[9.228, 5.328, 0.0], [-9.228, 5.328, 0.0], [0.0, 0.0, 46.519]], "sites_fractional": [["Si", 0.0005, 0.4999, 0.5917], ["Si", 0.1644, 0.8346, 0.5899], ["Si", 0.9998, 0.0015, 0.5885], ["Si", 0.1637, 0.3337, 0.588], ["Si", 0.3401, 0.6777, 0.592], ["Si", 0.3316, 0.1654, 0.5878], ["Si", 0.4958, 0.4935, 0.5898], ["Si", 0.6658, 0.8269, 0.5914], ["Si", 0.4965, 0.0008, 0.5856], ["Si", 0.6642, 0.3285, 0.5884], ["Si", 0.8269, 0.6639, 0.5913], ["Si", 0.8311, 0.1651, 0.5874], ["C", 0.1677, 0.6675, 0.5776], ["C", 0.3279, 0.9976, 0.574], ["C", 0.165, 0.1675, 0.5745], ["C", 0.3325, 0.5041, 0.5773], ["C", 0.504, 0.8347, 0.5759], ["C", 0.4999, 0.3318, 0.5746], ["C", 0.663, 0.6626, 0.5763], ["C", 0.8296, 0.9955, 0.5758], ["C", 0.666, 0.1655, 0.5741], ["C", 0.8336, 0.5004, 0.5773], ["C", 0.9956, 0.831, 0.5768], ["C", 0.9978, 0.3349, 0.5751], ["Si", 0.1671, 0.6665, 0.5361], ["Si", 0.3316, 0.9992, 0.5344], ["Si", 0.1662, 0.1668, 0.5346], ["Si", 0.3332, 0.5014, 0.5359], ["Si", 0.501, 0.8328, 0.5353], ["Si", 0.5002, 0.3334, 0.5348], ["Si", 0.6662, 0.6661, 0.5356], ["Si", 0.832, 0.9984, 0.5352], ["Si", 0.6668, 0.1668, 0.5342], ["Si", 0.8338, 0.5007, 0.5359], ["Si", 0.999, 0.8326, 0.5356], ["Si", 0.9997, 0.3342, 0.535], ["C", 0.1667, 0.5, 0.5216], ["C", 0.3333, 0.8333, 0.5216], ["C", 0.1667, 1.0, 0.5216], ["C", 0.3333, 0.3333, 0.5216], ["C", 0.5, 0.6667, 0.5216], ["C", 0.5, 0.1667, 0.5216], ["C", 0.6667, 0.5, 0.5216], ["C", 0.8333, 0.8333, 0.5216], ["C", 0.6667, 1.0, 0.5216], ["C", 0.8333, 0.3333, 0.5216], ["C", 0.0, 0.6667, 0.5216], ["C", 0.0, 0.1667, 0.5216], ["Si", 0.1667, 0.5, 0.4808], ["Si", 0.3333, 0.8333, 0.4808], ["Si", 0.1667, 1.0, 0.4808], ["Si", 0.3333, 0.3333, 0.4808], ["Si", 0.5, 0.6667, 0.4808], ["Si", 0.5, 0.1667, 0.4808], ["Si", 0.6667, 0.5, 0.4808], ["Si", 0.8333, 0.8333, 0.4808], ["Si", 0.6667, 1.0, 0.4808], ["Si", 0.8333, 0.3333, 0.4808], ["Si", 0.0, 0.6667, 0.4808], ["Si", 0.0, 0.1667, 0.4808], ["C", 0.1667, 0.6667, 0.4673], ["C", 0.3333, 0.0, 0.4673], ["C", 0.1667, 0.1667, 0.4673], ["C", 0.3333, 0.5, 0.4673], ["C", 0.5, 0.8333, 0.4673], ["C", 0.5, 0.3333, 0.4673], ["C", 0.6667, 0.6667, 0.4673], ["C", 0.8333, 0.0, 0.4673], ["C", 0.6667, 0.1667, 0.4673], ["C", 0.8333, 0.5, 0.4673], ["C", 0.0, 0.8333, 0.4673], ["C", 0.0, 0.3333, 0.4673], ["Si", 0.1667, 0.6667, 0.4267], ["Si", 0.3333, 0.0, 0.4267], ["Si", 0.1667, 0.1667, 0.4267], ["Si", 0.3333, 0.5, 0.4267], ["Si", 0.5, 0.8333, 0.4267], ["Si", 0.5, 0.3333, 0.4267], ["Si", 0.6667, 0.6667, 0.4267], ["Si", 0.8333, 0.0, 0.4267], ["Si", 0.6667, 0.1667, 0.4267], ["Si", 0.8333, 0.5, 0.4267], ["Si", 0.0, 0.8333, 0.4267], ["Si", 0.0, 0.3333, 0.4267], ["C", 1.0, 0.5, 0.4133], ["C", 0.1667, 0.8333, 0.4133], ["C", 0.0, 0.0, 0.4133], ["C", 0.1667, 0.3333, 0.4133], ["C", 0.3333, 0.6667, 0.4133], ["C", 0.3333, 0.1667, 0.4133], ["C", 0.5, 0.5, 0.4133], ["C", 0.6667, 0.8333, 0.4133], ["C", 0.5, 1.0, 0.4133], ["C", 0.6667, 0.3333, 0.4133], ["C", 0.8333, 0.6667, 0.4133], ["C", 0.8333, 0.1667, 0.4133], ["Si", 1.0, 0.5, 0.3726], ["Si", 0.1667, 0.8333, 0.3726], ["Si", 0.0, 0.0, 0.3726], ["Si", 0.1667, 0.3333, 0.3726], ["Si", 0.3333, 0.6667, 0.3726], ["Si", 0.3333, 0.1667, 0.3726], ["Si", 0.5, 0.5, 0.3726], ["Si", 0.6667, 0.8333, 0.3726], ["Si", 0.5, 1.0, 0.3726], ["Si", 0.6667, 0.3333, 0.3726], ["Si", 0.8333, 0.6667, 0.3726], ["Si", 0.8333, 0.1667, 0.3726], ["C", 0.1667, 0.6667, 0.359], ["C", 0.3333, 0.0, 0.359], ["C", 0.1667, 0.1667, 0.359], ["C", 0.3333, 0.5, 0.359], ["C", 0.5, 0.8333, 0.359], ["C", 0.5, 0.3333, 0.359], ["C", 0.6667, 0.6667, 0.359], ["C", 0.8333, 0.0, 0.359], ["C", 0.6667, 0.1667, 0.359], ["C", 0.8333, 0.5, 0.359], ["C", 0.0, 0.8333, 0.359], ["C", 0.0, 0.3333, 0.359], ["H", 0.1667, 0.6667, 0.336], ["H", 0.3333, 0.0, 0.336], ["H", 0.1667, 0.1667, 0.336], ["H", 0.3333, 0.5, 0.336], ["H", 0.5, 0.8333, 0.336], ["H", 0.5, 0.3333, 0.336], ["H", 0.6667, 0.6667, 0.336], ["H", 0.8333, 0.0, 0.336], ["H", 0.6667, 0.1667, 0.336], ["H", 0.8333, 0.5, 0.336], ["H", 0.0, 0.8333, 0.336], ["H", 0.0, 0.3333, 0.336], ["Si", 0.0002, 0.5019, 0.999], ["Si", 0.1705, 0.8374, 0.0001], ["Si", 0.0005, 0.0044, 0.9995], ["Si", 0.169, 0.3397, 0.9995], ["Si", 0.3335, 0.6703, 0.0017], ["Si", 0.3343, 0.1724, 0.0002], ["Si", 0.499, 0.5053, 0.9989], ["Si", 0.6724, 0.8406, 0.9985], ["Si", 0.4978, 0.9992, 0.0008], ["Si", 0.6618, 0.3295, 0.9994], ["Si", 0.8409, 0.6696, 0.9975], ["Si", 0.8338, 0.1705, 0.0013], ["C", 0.1664, 0.6696, 0.0141], ["C", 0.3337, 0.0041, 0.0139], ["C", 0.167, 0.1708, 0.0129], ["C", 0.3343, 0.5036, 0.0143], ["C", 0.5032, 0.8354, 0.0135], ["C", 0.5004, 0.3387, 0.0133], ["C", 0.671, 0.6708, 0.0111], ["C", 0.835, 0.0034, 0.0142], ["C", 0.6649, 0.1662, 0.014], ["C", 0.831, 0.4986, 0.0125], ["C", 0.0032, 0.838, 0.0128], ["C", 0.0017, 0.337, 0.0134], ["Si", 0.1662, 0.667, 0.0542], ["Si", 0.3331, 0.0006, 0.0542], ["Si", 0.1665, 0.1673, 0.0537], ["Si", 0.3334, 0.5003, 0.0543], ["Si", 0.5011, 0.8338, 0.054], ["Si", 0.5003, 0.3348, 0.0538], ["Si", 0.6677, 0.6673, 0.0529], ["Si", 0.8334, 0.0001, 0.0542], ["Si", 0.6663, 0.1666, 0.0542], ["Si", 0.8326, 0.4997, 0.0532], ["Si", 0.0004, 0.834, 0.0535], ["Si", 0.0006, 0.3343, 0.0539], ["C", 0.1667, 0.5, 0.0675], ["C", 0.3333, 0.8333, 0.0675], ["C", 0.1667, 1.0, 0.0675], ["C", 0.3333, 0.3333, 0.0675], ["C", 0.5, 0.6667, 0.0675], ["C", 0.5, 0.1667, 0.0675], ["C", 0.6667, 0.5, 0.0675], ["C", 0.8333, 0.8333, 0.0675], ["C", 0.6667, 1.0, 0.0675], ["C", 0.8333, 0.3333, 0.0675], ["C", 0.0, 0.6667, 0.0675], ["C", 0.0, 0.1667, 0.0675], ["Si", 0.1667, 0.5, 0.1083], ["Si", 0.3333, 0.8333, 0.1083], ["Si", 0.1667, 1.0, 0.1083], ["Si", 0.3333, 0.3333, 0.1083], ["Si", 0.5, 0.6667, 0.1083], ["Si", 0.5, 0.1667, 0.1083], ["Si", 0.6667, 0.5, 0.1083], ["Si", 0.8333, 0.8333, 0.1083], ["Si", 0.6667, 1.0, 0.1083], ["Si", 0.8333, 0.3333, 0.1083], ["Si", 0.0, 0.6667, 0.1083], ["Si", 0.0, 0.1667, 0.1083], ["C", 0.1667, 0.6667, 0.1218], ["C", 0.3333, 0.0, 0.1218], ["C", 0.1667, 0.1667, 0.1218], ["C", 0.3333, 0.5, 0.1218], ["C", 0.5, 0.8333, 0.1218], ["C", 0.5, 0.3333, 0.1218], ["C", 0.6667, 0.6667, 0.1218], ["C", 0.8333, 0.0, 0.1218], ["C", 0.6667, 0.1667, 0.1218], ["C", 0.8333, 0.5, 0.1218], ["C", 0.0, 0.8333, 0.1218], ["C", 0.0, 0.3333, 0.1218], ["Si", 0.1667, 0.6667, 0.1624], ["Si", 0.3333, 0.0, 0.1624], ["Si", 0.1667, 0.1667, 0.1624], ["Si", 0.3333, 0.5, 0.1624], ["Si", 0.5, 0.8333, 0.1624], ["Si", 0.5, 0.3333, 0.1624], ["Si", 0.6667, 0.6667, 0.1624], ["Si", 0.8333, 0.0, 0.1624], ["Si", 0.6667, 0.1667, 0.1624], ["Si", 0.8333, 0.5, 0.1624], ["Si", 0.0, 0.8333, 0.1624], ["Si", 0.0, 0.3333, 0.1624], ["C", 1.0, 0.5, 0.1758], ["C", 0.1667, 0.8333, 0.1758], ["C", 0.0, 0.0, 0.1758], ["C", 0.1667, 0.3333, 0.1758], ["C", 0.3333, 0.6667, 0.1758], ["C", 0.3333, 0.1667, 0.1758], ["C", 0.5, 0.5, 0.1758], ["C", 0.6667, 0.8333, 0.1758], ["C", 0.5, 1.0, 0.1758], ["C", 0.6667, 0.3333, 0.1758], ["C", 0.8333, 0.6667, 0.1758], ["C", 0.8333, 0.1667, 0.1758], ["Si", 1.0, 0.5, 0.2165], ["Si", 0.1667, 0.8333, 0.2165], ["Si", 0.0, 0.0, 0.2165], ["Si", 0.1667, 0.3333, 0.2165], ["Si", 0.3333, 0.6667, 0.2165], ["Si", 0.3333, 0.1667, 0.2165], ["Si", 0.5, 0.5, 0.2165], ["Si", 0.6667, 0.8333, 0.2165], ["Si", 0.5, 1.0, 0.2165], ["Si", 0.6667, 0.3333, 0.2165], ["Si", 0.8333, 0.6667, 0.2165], ["Si", 0.8333, 0.1667, 0.2165], ["C", 0.1667, 0.6667, 0.2301], ["C", 0.3333, 0.0, 0.2301], ["C", 0.1667, 0.1667, 0.2301], ["C", 0.3333, 0.5, 0.2301], ["C", 0.5, 0.8333, 0.2301], ["C", 0.5, 0.3333, 0.2301], ["C", 0.6667, 0.6667, 0.2301], ["C", 0.8333, 0.0, 0.2301], ["C", 0.6667, 0.1667, 0.2301], ["C", 0.8333, 0.5, 0.2301], ["C", 0.0, 0.8333, 0.2301], ["C", 0.0, 0.3333, 0.2301], ["H", 0.1667, 0.6667, 0.2531], ["H", 0.3333, 0.0, 0.2531], ["H", 0.1667, 0.1667, 0.2531], ["H", 0.3333, 0.5, 0.2531], ["H", 0.5, 0.8333, 0.2531], ["H", 0.5, 0.3333, 0.2531], ["H", 0.6667, 0.6667, 0.2531], ["H", 0.8333, 0.0, 0.2531], ["H", 0.6667, 0.1667, 0.2531], ["H", 0.8333, 0.5, 0.2531], ["H", 0.0, 0.8333, 0.2531], ["H", 0.0, 0.3333, 0.2531], ["O", 0.8414, 0.1672, 0.6224], ["O", 0.8102, 0.3414, 0.6715], ["O", 0.7407, 0.9094, 0.7672], ["Ge", 0.4493, 0.8894, 0.6477], ["O", 0.0566, 0.1056, 0.8606], ["O", 0.3794, 0.0413, 0.9215], ["Ge", 0.2206, 0.1513, 0.696], ["Ge", 0.4829, 0.3281, 0.8554], ["O", 0.6888, 0.3854, 0.7171], ["Ge", 0.8976, 0.0004, 0.6947], ["O", 0.4612, 0.6961, 0.7655], ["O", 0.8753, 0.6788, 0.9635], ["Ge", 0.9695, 0.6934, 0.8793], ["Ge", 0.1537, 0.5078, 0.723], ["O", 0.3347, 0.6714, 0.9662], ["O", 0.214, 0.9314, 0.7352], ["O", 0.1915, 0.9538, 0.8325], ["Ge", 0.4788, 0.199, 0.9428], ["O", 0.3279, 0.3919, 0.7744], ["Ge", 0.5496, 0.4005, 0.7012], ["O", 0.3328, 0.1691, 0.622], ["O", 0.377, 0.2577, 0.7178], ["O", 0.942, 0.9449, 0.8102], ["Al", 0.0132, 0.6589, 0.9459], ["O", 0.0676, 0.267, 0.8097], ["Ge", 0.7126, 0.3979, 0.902], ["O", 0.8732, 0.0818, 0.9131], ["O", 0.6928, 0.8662, 0.9631], ["O", 0.6604, 0.8051, 0.6275], ["O", 0.8295, 0.6854, 0.8581], ["O", 0.5241, 0.8509, 0.8146], ["Ge", 0.6566, 0.6652, 0.8539], ["O", 0.5801, 0.5274, 0.7365], ["Ge", 0.6069, 0.0216, 0.8321], ["O", 0.3322, 0.8767, 0.7843], ["O", 0.8127, 0.6604, 0.6268], ["O", 0.4818, 0.8538, 0.9196], ["O", 0.5937, 0.0451, 0.6672], ["O", 0.8974, 0.6773, 0.7343], ["O", 0.7335, 0.4335, 0.7773], ["O", 0.6405, 0.7947, 0.8742], ["O", 0.4842, 0.0123, 0.62], ["O", 0.0427, 0.7724, 0.7837], ["O", 0.6383, 0.299, 0.9648], ["O", 0.3316, 0.5567, 0.9128], ["Ge", 0.376, 0.9813, 0.7528], ["Ge", 0.1557, 0.8349, 0.6621], ["Ge", 0.0935, 0.9323, 0.8013], ["O", 0.515, 0.2787, 0.6689], ["O", 0.5498, 0.9951, 0.8669], ["O", 0.8352, 0.1694, 0.9661], ["Ge", 0.1879, 0.5865, 0.8943], ["O", 0.5097, 0.966, 0.7351], ["Al", 0.4346, 0.5442, 0.7471], ["O", 0.3379, 0.1816, 0.9653], ["O", 0.0102, 0.5016, 0.627], ["O", 0.751, 0.1774, 0.7626], ["O", 0.0706, 0.3819, 0.7531], ["O", 0.9905, 0.0146, 0.9641], ["O", 0.3677, 0.7188, 0.627], ["O", 0.1638, 0.6613, 0.7398], ["Ge", 0.1689, 0.0291, 0.8646], ["Ge", 0.9039, 0.2496, 0.8988], ["O", 0.9991, 0.0164, 0.6236], ["O", 0.1739, 0.9926, 0.6757], ["Ge", 0.3297, 0.5179, 0.9485], ["O", 0.6612, 0.6993, 0.8162], ["O", 0.1474, 0.3231, 0.6232], ["O", 0.3389, 0.1794, 0.8725], ["O", 0.7614, 0.2706, 0.9112], ["Al", 0.7411, 0.5178, 0.7437], ["O", 0.8864, 0.2337, 0.8607], ["Ge", 0.1624, 0.406, 0.7853], ["O", 0.0811, 0.4684, 0.6887], ["Ge", 0.6605, 0.2513, 0.7808], ["O", 0.8687, 0.58, 0.9104], ["O", 0.4506, 0.2991, 0.8177], ["O", 0.2288, 0.5737, 0.803], ["O", 0.1765, 0.828, 0.9642], ["O", 0.0067, 0.5135, 0.9645], ["O", 0.1631, 0.8406, 0.6246], ["Ge", 0.7125, 0.7008, 0.6524], ["O", 0.6211, 0.1736, 0.8155], ["O", 0.4796, 0.9897, 0.966], ["O", 0.4866, 0.4758, 0.6243], ["O", 0.1925, 0.0928, 0.7808], ["O", 0.9504, 0.1529, 0.6731], ["Ge", 0.4931, 0.8204, 0.8838], ["O", 0.6647, 0.313, 0.6228], ["Ge", 0.3581, 0.246, 0.7858], ["Ge", 0.6437, 0.2247, 0.6559], ["O", 0.4987, 0.4992, 0.8602], ["O", 0.3278, 0.6943, 0.8685], ["O", 0.2569, 0.2787, 0.6693], ["O", 0.056, 0.0727, 0.7163], ["O", 0.1753, 0.7113, 0.9206], ["O", 0.0707, 0.4013, 0.9042], ["Ge", 0.9964, 0.1689, 0.6378], ["O", 0.4672, 0.1737, 0.7672], ["O", 0.8358, 0.8384, 0.6759], ["O", 0.0032, 0.6723, 0.6732], ["O", 0.7798, 0.0278, 0.8249], ["O", 0.4809, 0.5124, 0.9637], ["Ge", 0.7565, 0.8737, 0.8026], ["O", 0.6591, 0.3668, 0.865], ["O", 0.1829, 0.3613, 0.9644], ["O", 0.7513, 0.9926, 0.7129], ["O", 0.0546, 0.5994, 0.8689], ["O", 0.6002, 0.5574, 0.6766], ["O", 0.0828, 0.8811, 0.8882], ["Al", 0.3966, 0.3153, 0.645], ["Ge", 0.844, 0.027, 0.9493], ["Ge", 0.9723, 0.4977, 0.6643], ["O", 0.3123, 0.8307, 0.6733], ["Ge", 0.6872, 0.0093, 0.7452], ["O", 0.5439, 0.3446, 0.9173], ["Ge", 0.3461, 0.8758, 0.9385], ["Ge", 0.9634, 0.16, 0.8384], ["O", 0.3187, 0.5182, 0.7192], ["Ge", 0.3765, 0.7404, 0.7914], ["Ge", 0.0704, 0.7544, 0.7466]]}, "structure_after_r2scan": {"lattice_angstrom": [[9.228, 5.328, 0.0], [-9.228, 5.328, 0.0], [0.0, 0.0, 46.519]], "sites_fractional": [["Si", 0.0011, 0.4975, 0.5908], ["Si", 0.1648, 0.8322, 0.5892], ["Si", 0.9996, 0.9981, 0.5879], ["Si", 0.1624, 0.3297, 0.5889], ["Si", 0.3394, 0.6749, 0.5914], ["Si", 0.334, 0.1699, 0.5886], ["Si", 0.5008, 0.4976, 0.5893], ["Si", 0.6658, 0.8264, 0.5905], ["Si", 0.4963, 0.0011, 0.5862], ["Si", 0.6655, 0.328, 0.5886], ["Si", 0.8287, 0.6617, 0.5904], ["Si", 0.831, 0.1637, 0.5871], ["C", 0.1681, 0.6656, 0.5771], ["C", 0.3288, 0.9995, 0.5748], ["C", 0.1657, 0.166, 0.5748], ["C", 0.3327, 0.5011, 0.5782], ["C", 0.5032, 0.8348, 0.5759], ["C", 0.5023, 0.3341, 0.5749], ["C", 0.6653, 0.6634, 0.5756], ["C", 0.8303, 0.9951, 0.5756], ["C", 0.6658, 0.1646, 0.5744], ["C", 0.8343, 0.4982, 0.5771], ["C", 0.9965, 0.829, 0.5764], ["C", 0.9985, 0.3328, 0.5752], ["Si", 0.1671, 0.6661, 0.5357], ["Si", 0.3317, 0.9999, 0.5347], ["Si", 0.1665, 0.1665, 0.5348], ["Si", 0.3329, 0.5003, 0.5359], ["Si", 0.5009, 0.8332, 0.5351], ["Si", 0.5007, 0.3339, 0.5348], ["Si", 0.6666, 0.6661, 0.5351], ["Si", 0.832, 0.9984, 0.535], ["Si", 0.6667, 0.1665, 0.5343], ["Si", 0.8337, 0.4999, 0.5356], ["Si", 0.9991, 0.8323, 0.5353], ["Si", 0.9999, 0.3337, 0.5349], ["C", 0.1667, 0.5, 0.5216], ["C", 0.3333, 0.8333, 0.5216], ["C", 0.1667, 1.0, 0.5216], ["C", 0.3333, 0.3333, 0.5216], ["C", 0.5, 0.6667, 0.5216], ["C", 0.5, 0.1667, 0.5216], ["C", 0.6667, 0.5, 0.5216], ["C", 0.8333, 0.8333, 0.5216], ["C", 0.6667, 1.0, 0.5216], ["C", 0.8333, 0.3333, 0.5216], ["C", 0.0, 0.6667, 0.5216], ["C", 0.0, 0.1667, 0.5216], ["Si", 0.1667, 0.5, 0.4808], ["Si", 0.3333, 0.8333, 0.4808], ["Si", 0.1667, 1.0, 0.4808], ["Si", 0.3333, 0.3333, 0.4808], ["Si", 0.5, 0.6667, 0.4808], ["Si", 0.5, 0.1667, 0.4808], ["Si", 0.6667, 0.5, 0.4808], ["Si", 0.8333, 0.8333, 0.4808], ["Si", 0.6667, 1.0, 0.4808], ["Si", 0.8333, 0.3333, 0.4808], ["Si", 0.0, 0.6667, 0.4808], ["Si", 0.0, 0.1667, 0.4808], ["C", 0.1667, 0.6667, 0.4673], ["C", 0.3333, 0.0, 0.4673], ["C", 0.1667, 0.1667, 0.4673], ["C", 0.3333, 0.5, 0.4673], ["C", 0.5, 0.8333, 0.4673], ["C", 0.5, 0.3333, 0.4673], ["C", 0.6667, 0.6667, 0.4673], ["C", 0.8333, 0.0, 0.4673], ["C", 0.6667, 0.1667, 0.4673], ["C", 0.8333, 0.5, 0.4673], ["C", 0.0, 0.8333, 0.4673], ["C", 0.0, 0.3333, 0.4673], ["Si", 0.1667, 0.6667, 0.4267], ["Si", 0.3333, 0.0, 0.4267], ["Si", 0.1667, 0.1667, 0.4267], ["Si", 0.3333, 0.5, 0.4267], ["Si", 0.5, 0.8333, 0.4267], ["Si", 0.5, 0.3333, 0.4267], ["Si", 0.6667, 0.6667, 0.4267], ["Si", 0.8333, 0.0, 0.4267], ["Si", 0.6667, 0.1667, 0.4267], ["Si", 0.8333, 0.5, 0.4267], ["Si", 0.0, 0.8333, 0.4267], ["Si", 0.0, 0.3333, 0.4267], ["C", 1.0, 0.5, 0.4133], ["C", 0.1667, 0.8333, 0.4133], ["C", 0.0, 0.0, 0.4133], ["C", 0.1667, 0.3333, 0.4133], ["C", 0.3333, 0.6667, 0.4133], ["C", 0.3333, 0.1667, 0.4133], ["C", 0.5, 0.5, 0.4133], ["C", 0.6667, 0.8333, 0.4133], ["C", 0.5, 1.0, 0.4133], ["C", 0.6667, 0.3333, 0.4133], ["C", 0.8333, 0.6667, 0.4133], ["C", 0.8333, 0.1667, 0.4133], ["Si", 1.0, 0.5, 0.3726], ["Si", 0.1667, 0.8333, 0.3726], ["Si", 0.0, 0.0, 0.3726], ["Si", 0.1667, 0.3333, 0.3726], ["Si", 0.3333, 0.6667, 0.3726], ["Si", 0.3333, 0.1667, 0.3726], ["Si", 0.5, 0.5, 0.3726], ["Si", 0.6667, 0.8333, 0.3726], ["Si", 0.5, 1.0, 0.3726], ["Si", 0.6667, 0.3333, 0.3726], ["Si", 0.8333, 0.6667, 0.3726], ["Si", 0.8333, 0.1667, 0.3726], ["C", 0.1667, 0.6667, 0.359], ["C", 0.3333, 0.0, 0.359], ["C", 0.1667, 0.1667, 0.359], ["C", 0.3333, 0.5, 0.359], ["C", 0.5, 0.8333, 0.359], ["C", 0.5, 0.3333, 0.359], ["C", 0.6667, 0.6667, 0.359], ["C", 0.8333, 0.0, 0.359], ["C", 0.6667, 0.1667, 0.359], ["C", 0.8333, 0.5, 0.359], ["C", 0.0, 0.8333, 0.359], ["C", 0.0, 0.3333, 0.359], ["H", 0.1667, 0.6667, 0.336], ["H", 0.3333, 0.0, 0.336], ["H", 0.1667, 0.1667, 0.336], ["H", 0.3333, 0.5, 0.336], ["H", 0.5, 0.8333, 0.336], ["H", 0.5, 0.3333, 0.336], ["H", 0.6667, 0.6667, 0.336], ["H", 0.8333, 0.0, 0.336], ["H", 0.6667, 0.1667, 0.336], ["H", 0.8333, 0.5, 0.336], ["H", 0.0, 0.8333, 0.336], ["H", 0.0, 0.3333, 0.336], ["Si", 0.9986, 0.4979, 0.9998], ["Si", 0.1702, 0.8345, 0.001], ["Si", 0.0003, 0.0019, 0.9999], ["Si", 0.1678, 0.337, 1.0], ["Si", 0.3325, 0.6687, 0.002], ["Si", 0.3325, 0.1689, 0.0005], ["Si", 0.4987, 0.503, 0.999], ["Si", 0.6712, 0.8374, 0.999], ["Si", 0.4982, 0.9982, 0.0011], ["Si", 0.6604, 0.3267, 0.999], ["Si", 0.8403, 0.6673, 0.9975], ["Si", 0.8337, 0.1681, 0.0011], ["C", 0.1656, 0.6667, 0.0144], ["C", 0.3337, 0.0019, 0.0141], ["C", 0.1663, 0.1687, 0.0129], ["C", 0.3339, 0.5022, 0.0141], ["C", 0.5022, 0.8336, 0.0134], ["C", 0.4994, 0.3364, 0.013], ["C", 0.6705, 0.6684, 0.011], ["C", 0.8344, 0.0011, 0.0142], ["C", 0.6655, 0.1649, 0.0137], ["C", 0.8297, 0.4963, 0.0123], ["C", 0.0027, 0.8356, 0.0128], ["C", 0.0006, 0.3339, 0.0136], ["Si", 0.1661, 0.6663, 0.0545], ["Si", 0.333, 0.0002, 0.0544], ["Si", 0.1664, 0.167, 0.0539], ["Si", 0.3333, 0.5001, 0.0544], ["Si", 0.501, 0.8335, 0.0542], ["Si", 0.5003, 0.3345, 0.0537], ["Si", 0.6677, 0.6668, 0.053], ["Si", 0.8334, 0.9999, 0.0543], ["Si", 0.6664, 0.1664, 0.0542], ["Si", 0.8319, 0.499, 0.0533], ["Si", 0.0004, 0.8337, 0.0537], ["Si", 0.0002, 0.3336, 0.0541], ["C", 0.1667, 0.5, 0.0675], ["C", 0.3333, 0.8333, 0.0675], ["C", 0.1667, 1.0, 0.0675], ["C", 0.3333, 0.3333, 0.0675], ["C", 0.5, 0.6667, 0.0675], ["C", 0.5, 0.1667, 0.0675], ["C", 0.6667, 0.5, 0.0675], ["C", 0.8333, 0.8333, 0.0675], ["C", 0.6667, 1.0, 0.0675], ["C", 0.8333, 0.3333, 0.0675], ["C", 0.0, 0.6667, 0.0675], ["C", 0.0, 0.1667, 0.0675], ["Si", 0.1667, 0.5, 0.1083], ["Si", 0.3333, 0.8333, 0.1083], ["Si", 0.1667, 1.0, 0.1083], ["Si", 0.3333, 0.3333, 0.1083], ["Si", 0.5, 0.6667, 0.1083], ["Si", 0.5, 0.1667, 0.1083], ["Si", 0.6667, 0.5, 0.1083], ["Si", 0.8333, 0.8333, 0.1083], ["Si", 0.6667, 1.0, 0.1083], ["Si", 0.8333, 0.3333, 0.1083], ["Si", 0.0, 0.6667, 0.1083], ["Si", 0.0, 0.1667, 0.1083], ["C", 0.1667, 0.6667, 0.1218], ["C", 0.3333, 0.0, 0.1218], ["C", 0.1667, 0.1667, 0.1218], ["C", 0.3333, 0.5, 0.1218], ["C", 0.5, 0.8333, 0.1218], ["C", 0.5, 0.3333, 0.1218], ["C", 0.6667, 0.6667, 0.1218], ["C", 0.8333, 0.0, 0.1218], ["C", 0.6667, 0.1667, 0.1218], ["C", 0.8333, 0.5, 0.1218], ["C", 0.0, 0.8333, 0.1218], ["C", 0.0, 0.3333, 0.1218], ["Si", 0.1667, 0.6667, 0.1624], ["Si", 0.3333, 0.0, 0.1624], ["Si", 0.1667, 0.1667, 0.1624], ["Si", 0.3333, 0.5, 0.1624], ["Si", 0.5, 0.8333, 0.1624], ["Si", 0.5, 0.3333, 0.1624], ["Si", 0.6667, 0.6667, 0.1624], ["Si", 0.8333, 0.0, 0.1624], ["Si", 0.6667, 0.1667, 0.1624], ["Si", 0.8333, 0.5, 0.1624], ["Si", 0.0, 0.8333, 0.1624], ["Si", 0.0, 0.3333, 0.1624], ["C", 1.0, 0.5, 0.1758], ["C", 0.1667, 0.8333, 0.1758], ["C", 0.0, 0.0, 0.1758], ["C", 0.1667, 0.3333, 0.1758], ["C", 0.3333, 0.6667, 0.1758], ["C", 0.3333, 0.1667, 0.1758], ["C", 0.5, 0.5, 0.1758], ["C", 0.6667, 0.8333, 0.1758], ["C", 0.5, 1.0, 0.1758], ["C", 0.6667, 0.3333, 0.1758], ["C", 0.8333, 0.6667, 0.1758], ["C", 0.8333, 0.1667, 0.1758], ["Si", 1.0, 0.5, 0.2165], ["Si", 0.1667, 0.8333, 0.2165], ["Si", 0.0, 0.0, 0.2165], ["Si", 0.1667, 0.3333, 0.2165], ["Si", 0.3333, 0.6667, 0.2165], ["Si", 0.3333, 0.1667, 0.2165], ["Si", 0.5, 0.5, 0.2165], ["Si", 0.6667, 0.8333, 0.2165], ["Si", 0.5, 1.0, 0.2165], ["Si", 0.6667, 0.3333, 0.2165], ["Si", 0.8333, 0.6667, 0.2165], ["Si", 0.8333, 0.1667, 0.2165], ["C", 0.1667, 0.6667, 0.2301], ["C", 0.3333, 0.0, 0.2301], ["C", 0.1667, 0.1667, 0.2301], ["C", 0.3333, 0.5, 0.2301], ["C", 0.5, 0.8333, 0.2301], ["C", 0.5, 0.3333, 0.2301], ["C", 0.6667, 0.6667, 0.2301], ["C", 0.8333, 0.0, 0.2301], ["C", 0.6667, 0.1667, 0.2301], ["C", 0.8333, 0.5, 0.2301], ["C", 0.0, 0.8333, 0.2301], ["C", 0.0, 0.3333, 0.2301], ["H", 0.1667, 0.6667, 0.2531], ["H", 0.3333, 0.0, 0.2531], ["H", 0.1667, 0.1667, 0.2531], ["H", 0.3333, 0.5, 0.2531], ["H", 0.5, 0.8333, 0.2531], ["H", 0.5, 0.3333, 0.2531], ["H", 0.6667, 0.6667, 0.2531], ["H", 0.8333, 0.0, 0.2531], ["H", 0.6667, 0.1667, 0.2531], ["H", 0.8333, 0.5, 0.2531], ["H", 0.0, 0.8333, 0.2531], ["H", 0.0, 0.3333, 0.2531], ["O", 0.8368, 0.1624, 0.6227], ["O", 0.8055, 0.3269, 0.6709], ["O", 0.7252, 0.8677, 0.7667], ["Ge", 0.4568, 0.8786, 0.6468], ["O", 0.046, 0.075, 0.8584], ["O", 0.3648, 0.0158, 0.9219], ["Ge", 0.2066, 0.1191, 0.6947], ["Ge", 0.4625, 0.2863, 0.8553], ["O", 0.6702, 0.3242, 0.7201], ["Ge", 0.8797, 0.9576, 0.6922], ["O", 0.4504, 0.6488, 0.7653], ["O", 0.876, 0.6751, 0.9633], ["Ge", 0.9416, 0.6582, 0.8793], ["Ge", 0.1447, 0.4676, 0.7213], ["O", 0.3326, 0.6704, 0.966], ["O", 0.1992, 0.8863, 0.7345], ["O", 0.166, 0.9041, 0.8329], ["Ge", 0.4691, 0.1722, 0.9441], ["O", 0.3105, 0.344, 0.7734], ["Ge", 0.5329, 0.336, 0.7024], ["O", 0.3456, 0.1939, 0.6224], ["O", 0.3595, 0.1993, 0.7187], ["O", 0.918, 0.892, 0.8096], ["Al", 0.0167, 0.6551, 0.9482], ["O", 0.044, 0.2252, 0.8076], ["Ge", 0.6927, 0.3653, 0.9013], ["O", 0.8673, 0.0619, 0.9132], ["O", 0.6896, 0.8598, 0.9635], ["O", 0.656, 0.7987, 0.6265], ["O", 0.8074, 0.6488, 0.8561], ["O", 0.5132, 0.814, 0.813], ["Ge", 0.6319, 0.6231, 0.8538], ["O", 0.568, 0.4783, 0.7365], ["Ge", 0.5915, 0.981, 0.8321], ["O", 0.3182, 0.8318, 0.7831], ["O", 0.8121, 0.6516, 0.626], ["O", 0.4759, 0.836, 0.9202], ["O", 0.6112, 0.0229, 0.6653], ["O", 0.8856, 0.6226, 0.7335], ["O", 0.719, 0.3908, 0.7785], ["O", 0.6166, 0.7507, 0.8748], ["O", 0.4849, 0.012, 0.6212], ["O", 0.0289, 0.7269, 0.7828], ["O", 0.6327, 0.2917, 0.9644], ["O", 0.3207, 0.5445, 0.9132], ["Ge", 0.3624, 0.9393, 0.7519], ["Ge", 0.157, 0.8161, 0.6609], ["Ge", 0.071, 0.8826, 0.8012], ["O", 0.5039, 0.2228, 0.6698], ["O", 0.538, 0.9569, 0.8669], ["O", 0.8368, 0.1637, 0.9658], ["Ge", 0.1694, 0.5646, 0.8949], ["O", 0.4992, 0.9266, 0.735], ["Al", 0.4241, 0.4983, 0.7463], ["O", 0.3317, 0.1692, 0.9654], ["O", 0.0112, 0.494, 0.6262], ["O", 0.7365, 0.1339, 0.7644], ["O", 0.0579, 0.3401, 0.7512], ["O", 0.9899, 0.0081, 0.9644], ["O", 0.3664, 0.7108, 0.6267], ["O", 0.157, 0.6192, 0.7397], ["Ge", 0.148, 0.9887, 0.864], ["Ge", 0.8933, 0.2255, 0.8983], ["O", 0.9948, 0.0054, 0.6231], ["O", 0.1489, 0.9621, 0.6737], ["Ge", 0.3274, 0.5128, 0.9492], ["O", 0.6357, 0.657, 0.8162], ["O", 0.1408, 0.3127, 0.6243], ["O", 0.3193, 0.1355, 0.8718], ["O", 0.7481, 0.2425, 0.9101], ["Al", 0.7273, 0.4684, 0.7441], ["O", 0.8752, 0.2041, 0.8601], ["Ge", 0.1474, 0.363, 0.7836], ["O", 0.0778, 0.4397, 0.6868], ["Ge", 0.644, 0.2085, 0.7814], ["O", 0.8371, 0.5477, 0.9093], ["O", 0.4303, 0.2574, 0.8174], ["O", 0.2179, 0.5297, 0.802], ["O", 0.1771, 0.8195, 0.9649], ["O", 0.0041, 0.5053, 0.9652], ["O", 0.1617, 0.8301, 0.6239], ["Ge", 0.6786, 0.6596, 0.6476], ["O", 0.6043, 0.1332, 0.8161], ["O", 0.4793, 0.9899, 0.9657], ["O", 0.5108, 0.4981, 0.6254], ["O", 0.1724, 0.0449, 0.7814], ["O", 0.9425, 0.1188, 0.6725], ["Ge", 0.4751, 0.7838, 0.8852], ["O", 0.663, 0.311, 0.6235], ["Ge", 0.3379, 0.1976, 0.7858], ["Ge", 0.6459, 0.1991, 0.6534], ["O", 0.4747, 0.4561, 0.8598], ["O", 0.3081, 0.6709, 0.8689], ["O", 0.2678, 0.2655, 0.6717], ["O", 0.0384, 0.0326, 0.7144], ["O", 0.1619, 0.6927, 0.9208], ["O", 0.0603, 0.3769, 0.9036], ["Ge", 0.9888, 0.1547, 0.6372], ["O", 0.4498, 0.1277, 0.768], ["O", 0.7839, 0.7823, 0.6767], ["O", 0.0116, 0.6529, 0.6738], ["O", 0.7658, 0.9897, 0.8247], ["O", 0.4806, 0.5118, 0.9636], ["Ge", 0.7345, 0.8312, 0.8024], ["O", 0.6396, 0.3289, 0.8641], ["O", 0.1809, 0.3578, 0.9647], ["O", 0.7465, 0.966, 0.7126], ["O", 0.0337, 0.57, 0.8697], ["O", 0.5667, 0.4796, 0.6738], ["O", 0.0519, 0.8461, 0.8881], ["Al", 0.424, 0.3274, 0.6489], ["Ge", 0.8424, 0.0178, 0.95], ["Ge", 0.9705, 0.4778, 0.663], ["O", 0.3212, 0.8316, 0.6727], ["Ge", 0.6781, 0.9728, 0.7448], ["O", 0.5241, 0.3087, 0.9164], ["Ge", 0.3407, 0.8565, 0.9398], ["Ge", 0.9473, 0.1271, 0.8377], ["O", 0.3087, 0.4762, 0.7189], ["Ge", 0.3643, 0.6971, 0.7901], ["Ge", 0.059, 0.7083, 0.7459]]}, "definitions": "The barrier for holes is the channel's valence edge less the insulator's, and that for electrons is the insulator's conduction edge less the channel's. By our own rule, the glass's valence edge passes over one filled level for every 20 anions, which in oxides usually puts it 0.2 to 0.7 eV under the highest, and with nitrogen can put it further. Its conduction edge passes over up to as many empty levels that are spread over fewer than ten atoms.", "notes_on_the_results": {"known_limit": "Against 12 measured cases on GaN and SiC, ten of this method's conduction edges were within about 0.8 eV, as often high as low. MgO's was about 3 eV too low, and that of an oxide of Al and Ti 1.5 eV too high. So a change in the barrier for electrons between insulators was no better than predicting none. "}, "run_times": ["r²SCAN and HSE06 on the channel's crystal (8 atoms): 8 s on 16 vCPUs (Intel Xeon).", "melt, quench and vibrations of the glass with PET-MAD, 6 runs (115 atoms): 907 to 3,920 s each on 4 vCPUs (AMD EPYC, Intel Xeon).", "r²SCAN relaxation of the glass in the DFT code, 6 runs (115 atoms): 128 to 476 s each on 16 vCPUs (AMD EPYC, Intel Xeon).", "levels of the glass in the DFT code, once with HSE06 and twice with dielectric-dependent PBE0, 6 runs (115 atoms): 392 to 1,211 s each on 16 vCPUs (AMD EPYC).", "melt and quench of the insulator on the channel with PET-MAD, 10 runs (289 atoms): 684 to 1,157 s each on 16 vCPUs (AMD EPYC, Intel Xeon).", "r²SCAN relaxation of the stack in the DFT code, 10 runs (385 atoms): 258 to 454 s each on 16 vCPUs (AMD EPYC, Intel Xeon)."]}